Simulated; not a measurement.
{"formula": "Y2Ni4Ga3", "space_group": "Cmce", "property": "relaxed structure and formation energy", "method": {"name": "r²SCAN", "program": "dft", "known_error": "On alloys and other crystals with few anions or none in our tests, it missed measured formation enthalpies by 0.05 eV per atom and volumes by 1.5% on average. Its competing phases and elements may have used any of our builds. Put on one zero, their energies agreed within 0.13 meV per atom in nine of ten, but about one magnetic run in fifty ended in another state."}, "notes": ["A learned potential took the relaxation's first steps, and DFT finished it. No distortion of lower symmetry was looked for, except any that an order of spins or orbitals brings, so the crystal may be unstable against one.", "The hull is built from a list of measured and predicted phases of these elements, in the same method. Most of those were relaxed by a learned potential and then loosely by DFT, which in a few left the potential's cell as it was.", "In our tests the cohesive energies of 22 transition metals missed by 0.4 eV per atom on average, and a compound carries its elements' errors in proportion.", "The states at the Fermi level are averaged over about 0.1 eV.", "A label such as Ni1 counts that element's sites, in the structure's order.", "The formation energy is relative to hcp Y (ferromagnetic in r²SCAN, unlike the real metal; the moments lower that metal by about 40 meV per Y atom), ferromagnetic fcc Ni and α-Ga.", "Our list of phases has no other structure of this formula, so none was compared."], "structure": {"cell": {"a": 5.339, "b": 14.87, "c": 7.018}, "sites": [["Y", "8f", 0, 0.1063, 0.4146], ["Ni", "8e", 0.25, 0.4299, 0.25], ["Ni", "8f", 0, 0.1736, 0.0097], ["Ga", "4a", 0, 0, 0], ["Ga", "8e", 0.25, 0.2662, 0.25]], "relaxed_in": "r²SCAN", "before_relaxation": {"source": "a calculated one from the Alexandria database", "space_group": "Cmce", "cell": {"a": 5.375, "b": 14.923, "c": 7.149}, "sites": [["Y", "8f", 0, 0.1066, 0.4135], ["Ni", "8e", 0.25, 0.432, 0.25], ["Ni", "8f", 0, 0.1752, 0.0121], ["Ga", "4a", 0, 0, 0], ["Ga", "8e", 0.25, 0.2673, 0.25]]}}, "values": {"formation_energy_eV_per_atom": -0.547, "energy_above_hull_meV_per_atom": 50, "cohesive_energy_eV_per_atom": 4.48, "band_gap_eV": 0.0, "states_at_fermi_level_per_eV_per_atom": 0.55, "unenhanced_sommerfeld_coefficient_mJ_per_K2_per_mol_of_atoms": 1.28, "density_g_per_cm3": 7.41, "volume_Å3_per_atom": 15.48, "magnetic_order": "none", "dimensions_of_bonding": 3, "is_polar": false, "nearest_neighbours_Å": {"Ni–Ga": 2.43, "Y–Ni": 2.76}, "neighbours": {"Y": "8 Ni at 2.76 to 3.34 Å, 7 Ga at 2.96 to 3.31 Å and 3 Y (1 at 3.38 and 2 at 3.53 Å)", "Ni1": "3 Ga (1 at 2.43 and 2 at 2.44 Å), 4 Ni (2 at 2.67 and 2 at 2.73 Å) and 4 Y (2 at 2.76 and 2 at 3.16 Å)", "Ni2": "5 Ga (2 at 2.43, 2 at 2.55 and 1 at 2.58 Å), 2 Ni at 2.73 Å and 4 Y (2 at 2.90, 1 at 3.01 and 1 at 3.34 Å)", "Ga1": "6 Ni (4 at 2.44 and 2 at 2.58 Å) and 6 Y (4 at 3.16 and 2 at 3.31 Å) [icosahedron]", "Ga2": "5 Ni (3 at 2.43 and 2 at 2.55 Å), 2 Ga at 2.67 Å and 4 Y (2 at 2.96 and 2 at 3.30 Å)"}, "lowest_mixture_of_other_formulas": [{"formula": "YNi3Ga2", "space_group": "P-62m", "share_of_atoms": 0.667, "formation_energy_eV_per_atom": -0.566, "structure_is_by_analogy": true}, {"formula": "YNiGa", "space_group": "Pnma", "share_of_atoms": 0.333, "formation_energy_eV_per_atom": -0.658, "structure_is_from": "the Materials Project"}], "energy_above_that_mixture_meV_per_atom": 50}, "notes_on_the_results": {"notes": ["The YNi₃Ga₂ in the mixture lies 14 meV per atom below a measured form, which is in space group P6/mmm (COD 1523637).", "The relaxed crystal is itself among the listed phases, one from Alexandria.", "No lower state came from starting with parallel or opposed spins."]}, "run_times": {"relaxation_and_ground_state": ["The learned potential PET-OMat, first guess at the structure, which DFT may not use (18 atoms): 8 s on 4 vCPUs (Intel Xeon).", "r²SCAN single point, 9 runs: from 21 s (18 atoms, 144 k-points, light settings) to 85 s (18 atoms, 144 k-points, spin-polarised, light settings) on 4 vCPUs, summing to 6.9 min.", "r²SCAN single point, 3 runs (spin-polarised, light settings): from 11 s (18 atoms, 144 k-points) to 52 s (36 atoms, 96 k-points) on 16 vCPUs (AMD EPYC), summing to 77 s.", "r²SCAN relaxation (18 atoms, 144 k-points, 6 steps): 52 s on 4 vCPUs (Intel Xeon 6975P-C).", "r²SCAN single point with band energies (18 atoms, 160 k-points, bands at 152 k-points): 3 s on one H100 GPU.", "Together these used 52 vCPU-minutes and 3 s of an H100."]}}